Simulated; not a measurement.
{"property": "adsorption energy", "adsorbate": "CH4", "adsorbate_name": "methane", "adsorbate_formula": "CH4", "surface": "bare cubic TaN(100), distorted", "series": ["Adsorption of the hydrides of C, N, O and F on bare cubic TaN(100), distorted, changing the element", "Adsorption of the fluoromethanes on bare cubic TaN(100), distorted, changing the number of F", "Adsorption of CHx on bare cubic TaN(100), distorted, changing the number of H", "Adsorption of compounds of C on bare cubic TaN(100), distorted, changing the ligands", "Adsorption of CH4 on the bare (100) faces of cubic nitrides and carbides, changing the compound"], "definition": "The energy of the slab with one adsorbate, less those of the relaxed clean slab and the free adsorbate, so that a negative one means binding. It has no zero-point, thermal or spin–orbit term.", "method": "Plane-wave PAW DFT, with a dipole correction and Gaussian smearing of 0.2 eV, extrapolated to none. r²SCAN+rVV10 relaxed the slabs at a cutoff of 570 eV with a Γ-centred 3×3 mesh. rev-vdW-DF2 and vdW-DF2 each relaxed the lowest structure and its references again, with no search of its own (so a looser form may be lower in it) and with the slab scaled to its own lattice, at 510 eV (570 for vdW-DF2). The free adsorbate is in a box, at Γ with 0.01 eV of smearing. The DFT code's cutoffs are the middle of a smooth edge, and its single points have its search for lower electronic states. The slab's runs have no spin.", "slab": "The slab was cut from the bulk crystal, with 3 atomic layers. The lowest is held at the bulk's places. The best arrangements from annealing with the learned potential PET-MAD-S were at most 0.01 eV lower in DFT. Its cell has 48 Ta and 48 N, and one adsorbate on one side, which is 0.65 per nm².", "search": "The learned potential PET-MAD with D3 and another learned potential proposed poses from 208 starts and 48 further moves. DFT took a few steps in 10 trials, and went on to relax 4. The search was for the whole molecule, and didn't look for its reactions, whose products may lie much lower. Starts were put in contact, so a barrier may lie between the gas and a structure here.", "known_errors": "Against 5 measured energies of small molecules on RuO₂, IrO₂ and TiN, r²SCAN+rVV10 failed our check. It missed them by 0.47 eV on average (41% of their mean), mostly binding too strongly. The other methods' errors in the energies were 31% in rev-vdW-DF2, 17% in vdW-DF2 and 36% in RPBE. Against the RPA on its own structures, on Cu, Ru, Mo and TiN, r²SCAN+rVV10 bound molecules more strongly by 0.42 eV on average (44%, in 38 cases), and atoms and radicals by 0.45 eV (12%, in 17). rev-vdW-DF2 did so by 21% and 13%. In 70 random cases, two searches that were at least as thorough as this one differed by over 0.05 eV in five (by up to 1.2 eV, or about 50%), and in a sixth only one of them found a minimum with the molecule whole. So a lower structure is missed in a few per cent or more. In 25 cases, 1.3 to 2 times the area moved the energy by 0.02 eV on average (1%), and 0.19 at most. On ten metallic faces two more held layers moved CO's and O's energies by 0.06 eV on average (2%), and by 0.13 at most. ", "notes": ["Real cubic TaN has vacancies. This perfect, thin slab distorts, which lifts one top N in four and lowers the energy by about 0.17 eV for each top Ta. That pattern is this cell's, not a measured one, and an adsorbate can change it.", "The energies here count from a higher, metastable form."], "adsorption_energy_eV": {"r²SCAN+rVV10": -0.25, "rev-vdW-DF2": -0.15, "vdW-DF2": -0.14}, "agreement": "The 3 functionals agree on the sign. They span 0.11 eV, or 44% of r²SCAN+rVV10's value.", "in_r²SCAN+rVV10": {"geometry": {"about": "A bond here is a distance within 0.4 Å of the sum of two covalent radii, or 0.3 Å with H, and a partial one within about 0.7 Å.", "binding": "Its H is near enough to the surface's Ta for a long or partial bond.", "bonds_to_the_surface": {"adsorbate H (which had bonds to 1 C) to surface Ta (which had 5 N among its neighbours)": {"ang": [2.58], "bond_index_ICOBI": [0.02]}}, "height_of_its_lowest_C_over_the_outermost_N_ang": 2.31, "its_most_changed_bonds_free_and_adsorbed_ang": {"C–H": [[1.087, 1.094], [1.088, 1.095], [1.087, 1.088], [1.088, 1.088]]}, "largest_move_in_the_slab_but_for_H_ang": {"Ta": 0.02}, "shortest_distance_to_its_periodic_images_ang": 10.99}, "parts_of_the_energy_eV": {"straining_the_slab": 0.01, "straining_the_adsorbate": 0.01, "joining_the_two_in_those_shapes": -0.27}, "rVV10's_term_within_the_whole_eV": -0.16, "bader_charges_e": {"net_on_the_adsorbate's_atoms": -0.02, "at_its_closest_bonds_before_and_after": {"adsorbate H (which had bonds to 1 C)": [0.0, -0.01], "surface Ta (which had 5 N among its neighbours)": [1.81, 1.84]}}, "dipole_of_the_free_adsorbate_debye": 0.0, "work_function_clean_and_covered_eV": [3.35, 3.19], "d_band_centre_of_the_clean_site_from_the_fermi_level_eV": {"Ta": 0.54}, "vibrations": {"about": "Harmonic and unscaled. The slab is fixed. Modes against the surface are rough, and those under 100 cm⁻¹ aren't listed.", "free_per_cm": [3151, 3149, 3149, 3031, 1561, 1561, 1326, 1325, 1325], "adsorbed_per_cm": [3151, 3106, 3074, 2972, 1567, 1540, 1344, 1330, 1265, 225, 170, 137, 106], "change_of_zero_point_energy_on_adsorption_eV": 0.03}, "structure": {"about": "In Å, from the slab's nearest atom, with z along the outward normal.", "cell_ang": [[12.409, 0.0, 0.0], [0.0, 12.409, 0.0], [0.0, 0.0, 22.0]], "adsorbate": ["C -1.89 1.38 2.70", "H -1.38 1.93 3.48", "H -2.60 0.67 3.11", "H -1.14 0.83 2.12", "H -2.44 2.10 2.08"], "nearest_atoms_of_the_slab": ["N 0.00 0.00 0.00", "Ta -1.49 1.62 -0.31", "N -3.18 3.12 -0.18", "N -0.06 3.12 0.37", "N -3.12 0.01 -0.18", "Ta -4.83 1.48 -0.32", "Ta -1.47 -1.63 -0.32", "Ta -1.47 4.59 -0.32", "Ta 1.38 1.68 -0.29", "Ta 1.38 -1.67 -0.29"]}}, "as_the_other_functionals_relaxed_it": {"rev-vdW-DF2": {"lattice_longer_by_percent": 0.4, "binding": "No atom of it is within bonding distance of the surface, and it has no ordinary hydrogen bond.", "distance_from_its_H_to_Ta_ang": 2.71}, "vdW-DF2": {"lattice_longer_by_percent": 2.9, "binding": "No atom of it is within bonding distance of the surface, and it has no ordinary hydrogen bond.", "distance_from_its_H_to_Ta_ang": 3.27, "note": "Relaxed again without the adsorbate, its slab ended 0.05 eV below its first form in this functional, and its energies count from that lower one."}}, "orbital_levels_from_the_vacuum_eV": {"about": "An empty level within 1.2 eV of the vacuum is left out.", "r²SCAN+rVV10": {"free_adsorbate": {"highest_filled": -9.78}}}, "runs_below": "They are those on the slab with its adsorbate, and any that ran out of memory. The references' had like inputs, and are left out with their warnings. The first steps were stopped after six on purpose, which the DFT code can call a failure.", "run_times": ["run in the DFT code that needed more memory, 15 runs: 147 to 466 s each on 8 vCPUs (AMD EPYC, Intel Xeon).", "relaxations with a learned potential, and not DFT (101 atoms): 12 s on one shared H100.", "search for poses with the learned potential PET-MAD-S 1.6.0 and D3 (101 atoms): 482 s on 16 vCPUs (Intel Xeon).", "r²SCAN+rVV10 first steps from several poses in the DFT code, 3 runs (101 atoms): 1,255 to 2,115 s each on 16 vCPUs (AMD EPYC).", "r²SCAN+rVV10 relaxation, 4 runs (101 atoms): 795 to 1,256 s each on 16 vCPUs (AMD EPYC).", "r²SCAN+rVV10 forces at displaced structures, for vibrations, in the DFT code (101 atoms): 5,318 s on 16 vCPUs (AMD EPYC).", "r²SCAN+rVV10 single point (101 atoms): 755 s on 16 vCPUs (AMD EPYC).", "rev-vdW-DF2 relaxation (101 atoms): 774 s on 16 vCPUs (Intel Xeon).", "rev-vdW-DF2 single point (101 atoms): 159 s on 16 vCPUs (AMD EPYC).", "vdW-DF2 relaxation (101 atoms): 2,570 s on 16 vCPUs (AMD EPYC).", "vdW-DF2 single point (101 atoms): 163 s on 16 vCPUs (AMD EPYC)."]}